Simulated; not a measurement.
{"formula": "IrPd5Zn6", "space_group": "Cmmm", "property": "Bader charges", "method": {"name": "r²SCAN, with Bader's analysis of the density", "program": "our DFT code", "known_error": "In our tests on over 100 crystals, our DFT code's and VASP's mean charges of an element differed by 0.01 e in the median, and by about 0.3 e at most, in perchlorates, where our DFT code's match a calculation with all the electrons."}, "notes": ["A Bader charge is not an oxidation state: in a salt it's usually smaller, and in an alloy it also counts how the atoms share the space.", "Our own script averages the atoms' charges, and gives any maximum of the density on a bond between two like atoms of a non-metal or metalloid to those atoms.", "Electrons between the atoms, as in an electride, count as an atom's unless the density has a maximum there.", "The values leave out spin–orbit coupling."], "structure": {"cell": {"a": 4.296, "b": 12.892, "c": 5.988}, "sites": [["Ir", "2a", 0, 0, 0], ["Pd", "2d", 0, 0, 0.5], ["Pd", "4i", 0, 0.3321, 0], ["Pd", "4j", 0, 0.3308, 0.5], ["Zn", "4l", 0, 0.5, 0.2471], ["Zn", "8n", 0, 0.1646, 0.2483]], "relaxed_in": "r²SCAN", "starting_structure": "a calculated one from the Alexandria database"}, "values": {"mean_charges_e": {"Ir": -0.85, "Pd": -0.44, "Zn": 0.51}, "mean_basin_volumes_Å3": {"Ir": 18.9, "Pd": 16.4, "Zn": 10.8}}, "ground_state": {"method": "r²SCAN", "program": "our DFT code", "energy_above_hull_meV_per_atom": 1, "magnetic_order": "none"}, "run_times": {"this_property": ["Our DFT code, r²SCAN single point with Bader charges (12 atoms, 540 k-points): 42 s on 4 vCPUs (AMD EPYC)."]}}